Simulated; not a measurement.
{"formula": "Ca2Zn(BO3)2", "space_group": "C2/m", "property": "orbital make-up of the electronic states", "method": {"name": "r²SCAN, with Löwdin's projections of the states", "program": "our DFT code", "known_error": "In our tests on 61 crystals, our DFT code and VASP agreed within 0.05 eV on a centre and 1 point on a share nine times in ten, but another choice of orbitals often changes a share by 10 to 60% of itself, and typically moves a centre by 0.1 eV, or by 0.3 for an early metal's d and 0.7 for a metal's p."}, "notes": ["Our DFT code projects the states on free atoms' orbitals, made orthogonal by Löwdin's method, and our own script averages over energy, so counts and shares are approximate.", "A shell's centre is the mean energy of the middle 80% of its filled states, over all its element's atoms, and its marks are the means around their 10% and 90% points. Its count includes its share of the bonds, so a formally empty shell has one too.", "What a shell has below the lowest energy that is counted, as in the 2s bands of N, O and F, is left out, so its count can be short.", "In our tests against measurement (in arXiv:1505.05245 and arXiv:2007.11150), r²SCAN put the d states of Zn and Cd 1.6 to 3.2 eV too high.", "Energies are from the valence-band top, and states are counted down to −12 eV, or −17 for Zn 3d. A shell may have gaps between its marks, so its centre is a mean and needn't be a level. Weight in a distant band can pull a mark far out, and the centre too.", "The shares of the highest filled and the lowest empty state are means over any states that are degenerate with them. Those within 0.3 eV can differ, since a flatter band nearby can outweigh that state.", "The empty d shell of Ca is projected on for the shares, and not for the counts.", "The d shell of Ca is wide enough to take in part of the neighbours' states, so its weight in the filled states can be too high.", "The remaining notes are on the crystal's structure and ground state.", "The gap in r²SCAN is typically 20 to 30% too narrow, by our tests."], "caution": "Some of these results are doubtful; see the notes after them.", "values": {"filled_shells": {"Zn 3d": {"electrons_per_atom": 9.9, "centre_eV": -4.29, "lower_mark_eV": -5.7, "upper_mark_eV": -2.2}, "B 2p": {"electrons_per_atom": 1.0, "centre_eV": -4.7, "lower_mark_eV": -6.0, "upper_mark_eV": -2.7}, "O 2p": {"electrons_per_atom": 5.1, "centre_eV": -2.97, "lower_mark_eV": -6.1, "upper_mark_eV": -0.8}}, "shares_within_0.3_eV_of_the_valence_band_top_percent": {"O 2p": 85, "Zn 3d": 11, "Ca 3d": 2, "the rest": 2}, "shares_within_0.3_eV_of_the_conduction_band_bottom_percent": {"Ca 3d": 27, "B 2p": 8, "O 2p": 7, "the rest": 58}, "shares_of_the_highest_filled_state_percent": {"O 2p": 80, "Zn 3d": 16, "Ca 3d": 1, "the rest": 1}, "shares_of_the_lowest_empty_state_percent": {"O 2p": 2, "B 2p": 2, "Ca 3d": 1, "the rest": 95}}, "structure": {"cell": {"a": 8.758, "b": 5.039, "c": 5.874, "beta": 117.71}, "sites": [["Ca", "4i", 0.2033, 0, 0.6842], ["Zn", "2a", 0, 0, 0], ["B", "4i", 0.4515, 0, 0.2409], ["O", "4i", 0.2772, 0, 0.1387], ["O", "8j", 0.0449, 0.2658, 0.2912]], "relaxed_in": "r²SCAN", "starting_structure": "a calculated one from the Open Quantum Materials Database"}, "ground_state": {"method": "r²SCAN", "program": "our DFT code", "energy_above_hull_meV_per_atom": 44, "magnetic_order": "none"}, "notes_on_the_results": {"notes": ["The rest of the states lies in shells that aren't named, such as most elements' outer s, or in no orbital, as between the atoms. At the conduction-band bottom it is so large that the named shells are a poor description. Most metals' empty p shells aren't projected on, so their neighbours' counts and shares take in part of that weight."]}, "run_times": {"this_property": ["Our DFT code, r²SCAN single point with density of states, 2 runs (11 atoms, 245 k-points, 2,156-point k-mesh for the density of states): 19 s each on 16 vCPUs (AMD EPYC).", "Of these, the runs added for the analysis of the shells (methods run: r²SCAN) used 5.1 vCPU-minutes.", "Of these, the runs added for the analysis of the band edges (methods run: r²SCAN) used 5.1 vCPU-minutes.", "A calculation may also rest on runs that weren't added for it."]}}